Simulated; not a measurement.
{"formula": "NiPd14Sb", "space_group": "Amm2", "property": "relaxed structure and formation energy", "method": {"name": "r²SCAN", "program": "dft", "known_error": "On magnetic metals in our tests, it missed measured formation enthalpies by 0.08 eV per atom and volumes by 2% on average. Its competing phases and elements may have used any of our builds. Put on one zero, their energies agreed within 0.13 meV per atom in nine of ten, but about one magnetic run in fifty ended in another state."}, "notes": ["A learned potential took the relaxation's first steps, and DFT finished it. No distortion of lower symmetry was looked for, except any that an order of spins or orbitals brings, so the crystal may be unstable against one.", "The values with spin–orbit coupling rest on a further run, with no atom moved and the spins started along c. All the others leave it out.", "The hull is built from a list of measured and predicted phases of these elements, in the same method. Most of those were relaxed by a learned potential and then loosely by DFT, which in a few left the potential's cell as it was.", "In our tests the cohesive energies of 22 transition metals missed by 0.4 eV per atom on average, and a compound carries its elements' errors in proportion.", "The states at the Fermi level are averaged over about 0.1 eV.", "A label such as Pd1 counts that element's sites, in the structure's order.", "Our list of phases has no other structure of this formula, so none was compared.", "r²SCAN can give a metal moments that are too large, or that the real one lacks, and can choose the wrong order."], "structure": {"cell": {"a": 9.04, "b": 5.617, "c": 9.483}, "sites": [["Ni", "2a", 0, 0, 0], ["Pd", "2b", 0.5, 0, 0.1357], ["Pd", "2b", 0.5, 0, 0.6372], ["Pd", "4c", 0.2506, 0, 0.8129], ["Pd", "4c", 0.2538, 0, 0.3108], ["Pd", "4d", 0, 0.2507, 0.247], ["Pd", "4e", 0.5, 0.2497, 0.8877], ["Pd", "8f", 0.2415, 0.2477, 0.0604], ["Sb", "2a", 0, 0, 0.4902]], "relaxed_in": "r²SCAN", "before_relaxation": {"source": "a calculated one from the Alexandria database", "space_group": "Amm2", "cell": {"a": 9.151, "b": 5.629, "c": 9.633}, "sites": [["Ni", "2a", 0, 0, 0], ["Pd", "2b", 0.5, 0, 0.1575], ["Pd", "2b", 0.5, 0, 0.659], ["Pd", "4c", 0.2488, 0, 0.8305], ["Pd", "4c", 0.2525, 0, 0.3283], ["Pd", "4d", 0, 0.2499, 0.2547], ["Pd", "4e", 0.5, 0.2494, 0.9092], ["Pd", "8f", 0.2437, 0.2479, 0.0781], ["Sb", "2a", 0, 0, 0.5011]]}}, "values": {"formation_energy_eV_per_atom": -0.085, "energy_above_hull_meV_per_atom": 41, "cohesive_energy_eV_per_atom": 4.12, "band_gap_eV": 0.0, "states_at_fermi_level_per_eV_per_atom": 1.08, "unenhanced_sommerfeld_coefficient_mJ_per_K2_per_mol_of_atoms": 2.55, "density_g_per_cm3": 11.52, "volume_Å3_per_atom": 15.05, "magnetic_order": "ferromagnetic", "kind_of_order_is_decided_in_this_method": true, "net_moment_μB_per_formula_unit": 3.54, "formation_energy_with_spin_orbit_eV_per_atom": -0.083, "band_gap_with_spin_orbit_eV": 0.0, "states_at_fermi_level_with_spin_orbit_per_eV_per_atom": 1.11, "dimensions_of_bonding": 3, "is_polar": true, "nearest_neighbours_Å": {"Ni–Pd": 2.65, "Pd–Sb": 2.69, "Pd–Pd": 2.73}, "neighbours": {"Ni": "10 Pd at 2.65 to 2.88 Å and 2 Sb at 2.81 Å [anticuboctahedron]", "Pd1, Pd2 and Pd6": "12 Pd at 2.73 to 2.85 Å [anticuboctahedron]", "Pd3": "11 Pd at 2.73 to 2.81 Å and 1 Ni at 2.88 Å [cuboctahedron]", "Pd4": "11 Pd at 2.73 to 2.81 Å and 1 Sb at 2.86 Å [cuboctahedron]", "Pd5": "2 Sb at 2.70 and 2.81 Å, 2 Ni at 2.73 and 2.78 Å and 8 Pd at 2.74 to 2.82 Å [anticuboctahedron]", "Pd7": "1 Ni at 2.65 Å, 1 Sb at 2.69 Å and 10 Pd at 2.73 to 2.85 Å [cuboctahedron]", "Sb": "10 Pd at 2.69 to 2.86 Å and 2 Ni at 2.81 Å [anticuboctahedron]"}, "lowest_mixture_of_other_formulas": [{"formula": "Pd13Sb2", "space_group": "P-1", "share_of_atoms": 0.469, "formation_energy_eV_per_atom": -0.256, "structure_is_by_analogy": true}, {"formula": "Pd", "share_of_atoms": 0.281}, {"formula": "NiPd3", "space_group": "P4/mmm", "share_of_atoms": 0.25, "formation_energy_eV_per_atom": -0.023, "structure_is_by_analogy": true}], "energy_above_that_mixture_meV_per_atom": 41}, "notes_on_the_results": {"notes": ["The formation energy is relative to ferromagnetic fcc Ni, fcc Pd (ferromagnetic in r²SCAN, unlike the real metal; the moments lower that metal by about 10 meV per Pd atom) and rhombohedral Sb."]}, "run_times": {"relaxation_and_ground_state": ["The learned potential PET-OMat, first guess at the structure, which DFT may not use (16 atoms): 11 s on 4 vCPUs (Intel Xeon).", "r²SCAN single point, 2 runs (16 atoms): 72 s (180 k-points, light settings) and 97 s (48 k-points, spin-polarised) on 4 vCPUs (Intel Xeon).", "r²SCAN single point, 13 runs (spin-polarised): from 47 s (16 atoms, 180 k-points, light settings) to 18 min (64 atoms, 240 k-points) on 16 vCPUs, summing to 60 min.", "r²SCAN relaxation, 2 runs (spin-polarised): 2.4 min (16 atoms, 180 k-points, 7 steps) and 6.6 min (32 atoms, 96 k-points, 5 steps) on 16 vCPUs (Intel Xeon).", "r²SCAN single point with band energies (16 atoms, 960 k-points, bands at 188 k-points, spin-polarised): 6.3 min on 16 vCPUs (Intel Xeon).", "r²SCAN single point with density of states (16 atoms, 90 k-points, 720-point k-mesh for the density of states, spin-polarised): 67 s on 16 vCPUs (Intel Xeon).", "r²SCAN+SOC single point with density of states (16 atoms, 90 k-points, 720-point k-mesh for the density of states): 3.9 min on 16 vCPUs (Intel Xeon).", "Together these used 22 vCPU-hours."]}}